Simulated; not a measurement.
{"fragment": "tmeda", "formula": "C6H16N2", "covered_by": "Ni*, 18 in the cell, or 15.6 a nm²", "abbreviations": {"tmeda": "tetramethylethylenediamine, C6H16N2"}, "face": "NiSi₂(111)", "about": "Part of a network of reactions for the thermal atomic layer deposition of NiSi2 on itself. The slab was cut from the crystal at rev-vdW-DF2's lattice (a = 5.437 Å), and is 10.9 Å thick, with its lowest 50% of atoms held and Si outermost. In rev-vdW-DF2 it had the lowest surface energy of 18 endings of 9 low-index faces that aren't polar, each in its smallest cell, at chemical potentials midway between those of the film's equilibria with its two neighbouring solids. In rev-vdW-DF2's tests of this slab with Cl, CO and an adatom, a finer k-mesh than the energies' moved an energy of adsorption by up to 0.02 eV (2.5%), a wider cell (where the site was the same) by 0.009 eV (1.1%), and more held layers by 0.01 eV (1.2%), where the percentages are of those energies' mean size.", "method": "Plane-wave PAW DFT in our DFT code. rev-vdW-DF2 made the structures and vibrations, from starts that learned potentials proposed, and r²SCAN+rVV10, optB88-vdW and RPBE are single points on those structures. optB88-vdW is close kin to rev-vdW-DF2, so their agreement shows little. RPBE has no dispersion, so it binds large fragments too weakly, to the slab and to each other. A star marks what is adsorbed. Energies are electronic, with no zero-point energy unless they say so. PET-MAD ran with D3 dispersion. The slab is Ni36Si72, with its lowest 54 atoms held, in a cell of 1.15 nm² by 30 Å, with a dipole correction. Its k-mesh is 2×2 shifted for structures and 3×3 shifted for energies, which are extrapolated from a Gaussian smearing of 0.2 eV. Each energy had a search for lower electronic states. rev-vdW-DF2's also tested for a magnet, and the other methods have spin only where it found one. But r²SCAN+rVV10, which favours magnets, was tried with spin on this layer in any case. In a bond or a structure the slab's atoms are marked (s) and the layer's (l), and z is from the slab's highest atom under the layer alone. Atoms count as bonded within 1.22 times the sum of their covalent radii plus 0.1 Å, and hollows of different stacking aren't told apart. Wavenumbers are with the slab held still, so by the reduced mass the stretch of a bond to one of its atoms is too low, by up to about half where that atom is much the lighter. The layer is held still too, so the stretch of a heavy atom's bond to one of its light atoms can be several times too low. The layer serves as the surface. Its atoms stay near their places in the lowest arrangement found in which all touch the slab, and none of the slab's moves by over about 1.8 Å. Each energy is taken against that layer alone. Whatever the equation names is added to the whole layer. Whether such a layer would form, or last at a process's temperature, isn't tested here.", "the_layer_alone_in_rev-vdW-DF2": {"copies_by_their_bonds": {"Ni to 3 Ni and 4 Si": 9, "Ni to 1 Ni and 3 Si": 9}, "contacts_of_bonding_length_between_copies": {"Ni–Ni": 27}, "it_rebuilds_the_face": "It moves atoms of the slab by up to about 1.4 Å."}, "known_errors": ["Against 9 binding energies of H, O and small molecules on Ru, Rh and Ir, derived from measurements, the mean absolute error was 0.33 eV (29% of the mean size) in rev-vdW-DF2, 0.49 (43%) in r²SCAN+rVV10, 0.33 (29%) in optB88-vdW and 0.29 (25%) in RPBE. In rev-vdW-DF2, all of them were too strong. RPBE's error is mostly that of NH₃ and two alkanes, which it binds too weakly or not at all. In rev-vdW-DF2, 7 differences between them of over 0.2 eV (0.61 on average) were 25% off, and 100% had the right sign. So rev-vdW-DF2 missed our pass mark (0.2 eV and 25%, with differences under 50% off and 85% right in sign). Trends between faces are barely tested. No measured case had a halogen, a precursor or a large ligand, or was on Mo or a compound.", "That check is of clean faces. Among spectators only two values were checked, water's binding among O on Ru and CO's barrier to burning among O on Rh (with 0.44 of a layer, against the measured 0.5), and the mean absolute error was 0.18 eV (20% of the mean size) in rev-vdW-DF2, 0.33 (37%) in r²SCAN+rVV10, 0.18 (21%) in optB88-vdW and 0.27 (30%) in RPBE. These are too few for a pass.", "A lower arrangement may exist. A fragment that is no step's reactant has seldom had such a start.", "Of 161 random states and tops on covered faces, a search twice as long from another seed found one lower by over 0.1 eV for 29 (18%), by 1.12 eV at most, and only a higher one for 25. It found one for 1 of the 2 that had none.", "In 14 random cases with no spin in the narrower cells, VASP's r²SCAN+rVV10 gave the saddles' heights over their two ends within 0.008 eV of this program's on average (1.0% of their mean size), and 0.04 eV at worst."], "search": "The learned potential PET-MAD relaxed 112 starts, and then 96 changes to the lowest. Another learned potential relaxed the lowest again, with more starts. DFT relaxed 2 of the proposed structures.", "reaction": "tmeda(g) → tmeda*", "its_energy_eV": {"covered": {"rev-vdW-DF2": -2.23, "r²SCAN+rVV10": -2.59, "optB88-vdW": -2.3, "RPBE": -0.38, "range": "2.21 eV, 118% of their mean size (0.36 eV without RPBE)", "signs": "agree"}, "clean": {"rev-vdW-DF2": -1.52, "r²SCAN+rVV10": -1.73, "optB88-vdW": -1.59, "RPBE": 0.17}}, "rise_from_the_clean_face_eV": {"rev-vdW-DF2": -0.71, "r²SCAN+rVV10": -0.86, "optB88-vdW": -0.71, "RPBE": -0.55, "range": "0.31 eV, 44% of their mean size (0.15 eV without RPBE)", "signs": "agree"}, "in_rev-vdW-DF2": {"bonded": "N to 1 Ni (×2)", "bonded_on_the_clean_face": "N to 1 Si (×2)", "bonds_to_the_slab_Å": {"N5–Ni(l)": [2.08], "N16–Ni(l)": [2.09]}, "own_bonds_Å": {"C1–N5": 1.48, "N5–C6": 1.48, "N5–C10": 1.5, "C10–C13": 1.53, "C13–N16": 1.49, "N16–C17": 1.48, "N16–C21": 1.48}, "bader_charge_e": 0.1, "bader_charges_e": {"C1": 0.28, "N5": -0.92, "C6": 0.29, "C10": 0.28, "C13": 0.29, "N16": -0.92, "C17": 0.29, "C21": 0.28}, "work_function_eV": {"the_layer_alone": 4.96, "with_it": 3.48}, "wavenumbers_cm-1": "64 69 76 143 172 179 188 213 214 268 283 306 313 338 343 347 445 457 465 483 523 793 810 862 962 969 996 1006 1044 1061 1084 1092 1119 1138 1165 1169 1214 1218 1274 1299 1335 1375 1385 1395 1411 1413 1420 1421 1423 1427 1431 1439 1442 1444 1451 1458 2863 2876 2879 2881 2886 2891 2938 2945 2981 2981 3002 3005 3022 3027 3043 3044", "structure_Å": "C1 0.00 0.00 3.18; H2 -0.65 -0.78 2.76; H3 -0.33 0.97 2.79; H4 -0.07 -0.01 4.29; N5 1.40 -0.25 2.76; C6 2.25 0.77 3.43; H7 1.87 1.77 3.16; H8 2.20 0.65 4.53; H9 3.29 0.71 3.09; C10 1.75 -1.63 3.21; H11 1.24 -2.32 2.51; H12 1.32 -1.79 4.22; C13 3.25 -1.93 3.26; H14 3.81 -1.22 2.63; H15 3.62 -1.81 4.30; N16 3.63 -3.29 2.78; C17 2.82 -4.34 3.45; H18 1.77 -4.25 3.19; H19 2.94 -4.27 4.55; H20 3.18 -5.32 3.11; C21 5.04 -3.50 3.17; H22 5.38 -4.49 2.84; H23 5.14 -3.43 4.27; H24 5.67 -2.73 2.70; Ni(l) 1.54 -0.11 0.69; Ni(l) 3.46 -3.41 0.70"}, "run_times": ["a search for a fragment's layers with the learned potential PET-MAD (135 atoms): 3,081 s on 16 vCPUs (AMD EPYC).", "anneals by molecular dynamics, and relaxations with a learned potential, and not DFT (126 atoms): 50 s on one shared H100.", "relaxations with a learned potential, and not DFT, 2 runs (126 to 150 atoms): 1 to 20 s each on one shared H100.", "rev-vdW-DF2 relaxation of a slab in our DFT code, 4 runs (126 to 150 atoms): 175 to 264 s each on 16 vCPUs (AMD EPYC, Intel Xeon).", "rev-vdW-DF2 single point on a slab in our DFT code, with a search for lower electronic states, 4 runs (126 to 150 atoms): 41 to 1,630 s each on 16 vCPUs (AMD EPYC, Intel Xeon).", "a search for a fragment's poses with the learned potential PET-MAD (150 atoms): 1,567 s on 16 vCPUs (AMD EPYC).", "r²SCAN+rVV10 single point on a slab in our DFT code, with a search for lower electronic states, 2 runs (126 to 150 atoms): 452 to 731 s each on 16 vCPUs (Intel Xeon).", "optB88-vdW single point on a slab in our DFT code, with a search for lower electronic states, 2 runs (126 to 150 atoms): 110 to 287 s each on 16 vCPUs (Intel Xeon).", "RPBE single point on a slab in our DFT code, with a search for lower electronic states, 2 runs (126 to 150 atoms): 60 to 86 s each on 16 vCPUs (AMD EPYC, Intel Xeon).", "r²SCAN+rVV10 single point on a slab in our DFT code, with a search for lower electronic states, 2 runs (126 to 150 atoms): 729 to 917 s each on 32 vCPUs (AMD EPYC, Intel Xeon).", "rev-vdW-DF2 force constants of an adsorbate by finite differences in our DFT code, 4 runs (150 atoms): 797 to 1,652 s each on 16 vCPUs (AMD EPYC, Intel Xeon)."]}